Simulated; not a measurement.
{"formula": "FeMoO4", "space_group": "C2/m", "property": "magnetic ground state among collinear orders", "method": {"name": "r²SCAN+U (U = 2.5 eV on Fe and 2.7 eV on Mo)", "program": "dft", "known_error": "On oxides and halides with a U in our tests, it told rightly whether a magnet has a net moment or is an antiferromagnet in 158 of 184, missed measured ordered moments by 0.3 μB on average, and gave an order to 10 of 11 that really have none. Its competing phases and elements may have used any of our builds. Put on one zero, their energies agreed within 0.13 meV per atom in nine of ten, but about one magnetic run in fifty ended in another state."}, "notes": ["The moments are spins alone, and a site's is that within a sphere whose radius is about 0.4 of its atom's shortest bond.", "A label such as Fe1 counts that element's sites, in the structure's order.", "A crystal with this formula and space group has been made, but this one began from another, predicted structure, and needn't have the same arrangement of atoms.", "In our tests on oxides, the gap in r²SCAN with a U missed measured ones by 0.5 eV on average, and was about as often too wide as too narrow."], "caution": "Some of these results are doubtful; see the notes after them.", "values": {"magnetic_order": "antiferromagnetic", "kind_of_order_is_decided_in_this_method": true, "net_moment_μB_per_formula_unit": 0.0, "site_moments_μB": {"Fe1": [3.45, -3.45], "Fe2": [3.43, -3.43], "O1": [0.07, -0.07], "O3": [0.03, -0.03]}, "list_of_orders": [{"order": "the ground state's order (spins opposed in none of the Fe1–Fe2 pairs at 3.10 Å, none of the Fe2–Fe2 pairs at 5.00 Å, all of the Fe1–Fe1 pairs at 5.02 Å and all of the Fe2–Fe2 pairs at 5.24 Å)", "energy_meV_per_magnetic_atom": -1.5}, {"order": "spins opposed in none of the Fe1–Fe2 pairs at 3.10 Å, half of the Fe2–Fe2 pairs at 5.00 Å, half of the Fe1–Fe1 pairs at 5.02 Å and all of the Fe2–Fe2 pairs at 5.24 Å", "energy_meV_per_magnetic_atom": -0.9}, {"order": "spins opposed in none of the Fe1–Fe2 pairs at 3.10 Å, half of the Fe2–Fe2 pairs at 5.00 Å, half of the Fe1–Fe1 pairs at 5.02 Å and none of the Fe2–Fe2 pairs at 5.24 Å", "energy_meV_per_magnetic_atom": -0.6}, {"order": "parallel spins", "energy_meV_per_magnetic_atom": 0}, {"order": "spins opposed in all of the Fe1–Fe2 pairs at 3.10 Å, none of the Fe2–Fe2 pairs at 5.00 Å, all of the Fe1–Fe1 pairs at 5.02 Å and all of the Fe2–Fe2 pairs at 5.24 Å", "energy_meV_per_magnetic_atom": 7.3}]}, "structure": {"cell": {"a": 9.849, "b": 9.015, "c": 7.654, "beta": 114.14}, "sites": [["Fe", "4g", 0, 0.1958, 0], ["Fe", "4i", 0.1931, 0, 0.3451], ["Mo", "4h", 0, 0.2164, 0.5], ["Mo", "4i", 0.2153, 0, 0.8591], ["O", "4i", 0.15, 0, 0.0606], ["O", "4i", 0.1528, 0, 0.586], ["O", "8j", 0.0095, 0.1493, 0.7386], ["O", "8j", 0.1517, 0.3342, 0.5711], ["O", "8j", 0.1656, 0.3486, 0.0804]], "relaxed_in": "r²SCAN+U (U = 2.5 eV on Fe and 2.7 eV on Mo)", "starting_structure": "a calculated one from the Alexandria database"}, "ground_state": {"method": "r²SCAN+U", "program": "dft", "energy_above_hull_meV_per_atom": 23}, "notes_on_the_results": {"notes": ["By their coarse meshes of k-points, the list's energies can be several meV off.", "Another structure of this formula, one built by analogy with a form of MnMoO₄, in space group P2/c, lies 15 meV per atom below the crystal.", "Spins are parallel out to 5.00 Å, and opposed in all of the Fe1–Fe1 pairs at 5.02 Å and in none of the Fe2–Fe2 pairs at 5.09 Å.", "This is the lowest state found from 23 collinear starts. The list's distances and energies, per Fe, are from rougher runs with fewer k-points, on the structure relaxed from parallel spins. With the full k-points, and relaxed only where that promised a gain, this state lies 1.5 meV per Fe below parallel spins. Relaxing this order promised next to no gain, so its structure is the one to which the parallel start relaxed. The list leaves out further states, from −0.4 up.", "The electrons with a U may settle in several states, and this is the lowest that a search found in this cell. A run that starts from free atoms' orbitals, with high parallel spins, ends instead in another insulating state. That lies 7 meV per atom above the lowest state that a search of the orbitals finds, with both on a starting guess that a learned potential had relaxed and DFT hadn't."]}}